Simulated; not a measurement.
{"formula": "SrV2(P2O7)2", "space_group": "P-1", "property": "magnetic ordering temperature, exchange couplings and magnons", "method": {"name": "r²SCAN+U (U = 1 eV on V) fit to collinear orders' energies, with a classical Monte Carlo", "program": "The DFT code and UppASD 6.0.2", "known_error": "On oxides and fluorides with a U it was mostly too low, and came within a quarter of the measured ordering temperature for 7 of 9 in our first test but only 1 of 11 in a second, where it gave 0.1 to 2 times the measured one, and it was far too high for a ferromagnetic iodide."}, "notes": ["These values belong to the calculated collinear order, which may well not be the real one, and another order would have others.", "The couplings are from the energies of collinear orders, with the relaxed crystal held. 14 runs were made, in cells of up to 42 atoms. The k-meshes have 20 to 45 points.", "The model leaves out anisotropy, which can hold a collinear order against a small gain.", "The Curie–Weiss temperature is much rougher than an ordering temperature, and can have the wrong sign where couplings compete.", "A coupling's neighbours are the number of such pairs that an atom of its first site has, on average.", "With the same couplings, quantum spins S would have mean-field and Curie–Weiss temperatures (S + 1)/S times as large as these classical ones.", "With a U the couplings and magnons may still be too strong. Classical spins order too low, which can hide that in the temperature.", "An element's sites are numbered as they come in the structure.", "The remaining notes are on the crystal's structure and ground state.", "In our tests on oxides, the gap in r²SCAN with a U missed measured ones by 0.5 eV on average, and was about as often too wide as too narrow.", "r²SCAN+U can choose the wrong magnetic order, or give one to a crystal that really has none."], "caution": "Some of these results are doubtful; see the notes after them.", "values": {"curie_temperature_K": null, "mean_field_temperature_K": null, "curie_weiss_temperature_K": 8.0, "model_keeps_the_order": false, "magnon_bandwidth_meV": null, "mean_spins_with_what_they_induce_μB": {"V1": 2.0, "V2": 2.0}, "chief_couplings": [{"pair": "V1–V1", "distance_Å": 4.82, "neighbours": 2, "J_meV": 0.25}, {"pair": "V2–V2", "distance_Å": 4.82, "neighbours": 2, "J_meV": 0.19}, {"pair": "V1–V2", "distance_Å": 5.33, "neighbours": 2, "J_meV": -0.12}, {"pair": "V1–V2", "distance_Å": 5.46, "neighbours": 2, "J_meV": 0.63}, {"pair": "V1–V2", "distance_Å": 6.17, "neighbours": 2, "J_meV": 0.24}, {"pair": "V1–V2", "distance_Å": 6.33, "neighbours": 2, "J_meV": 0.06}]}, "structure": {"cell": {"a": 4.815, "b": 7.142, "c": 7.881, "alpha": 89.69, "beta": 87.43, "gamma": 73.28}, "sites": [["Sr", "1a", 0, 0, 0], ["V", "1b", 0, 0, 0.5], ["V", "1e", 0.5, 0.5, 0], ["P", "2i", 0.0285, 0.3839, 0.2471], ["P", "2i", 0.3819, 0.2266, 0.7038], ["O", "2i", 0.085, 0.2011, 0.3506], ["O", "2i", 0.12, 0.6481, 0.9153], ["O", "2i", 0.1771, 0.0979, 0.7096], ["O", "2i", 0.1975, 0.4433, 0.6506], ["O", "2i", 0.3012, 0.4424, 0.2073], ["O", "2i", 0.3827, 0.8276, 0.4335], ["O", "2i", 0.4885, 0.2371, 0.884]], "relaxed_in": "r²SCAN+U (U = 1 eV on V)", "starting_structure": "a calculated one from the Materials Project"}, "ground_state": {"method": "r²SCAN+U", "program": "dft", "energy_above_hull_meV_per_atom": 0, "magnetic_order": "ferromagnetic", "kind_of_order_is_decided_in_this_method": false}, "notes_on_the_results": {"notes": ["They are fitted to E = −Σ J e·e over pairs of unit vectors, so a positive J favours parallel spins. There are 7 couplings, out to 7.1 Å, which take in those of longer bonds. Of the couplings, 1 is too small to tell from none, and taken as none. The fit misses the energies by 0.00 meV per spin, where those energies span 1.9 meV per spin. One of the orders lies 0.12 meV per spin below the calculated order.", "All of one atom's couplings add up to: V1 +2.12, V2 +2.00 meV.", "Cooled in UppASD, the model ends in another collinear order, 0.12 meV per spin below this order. That gain is 10.3% of the cooled state's energy. In that state the V1–V2 pairs at 5.33 Å that are parallel in this order have a mean cosine of −1.00, and the V1–V2 pairs at 6.33 Å that are parallel in this order have a mean cosine of −1.00.", "In a classical Monte Carlo (UppASD) the cooled state orders at 5.5 K, against 8.9 K in mean field. Since that state isn't the collinear order that was calculated, neither of its temperatures is given as a value.", "The remaining notes are on the crystal's structure and ground state.", "The magnetic order is undecided, since the lowest states are too close to rank with confidence.", "The gap depends on the order: in r²SCAN+U and on the same k-points, another state, with opposed spins and no net moment, has a gap that is 0.07 eV wider."]}, "run_times": {"this_property": ["r²SCAN+U single point, 14 runs (spin-polarised): from 16 s (21 atoms, 45 k-points) to 93 s (42 atoms, 36 k-points) on 16 vCPUs, summing to 9.3 min.", "UppASD, classical Heisenberg Monte Carlo temperature scan with the model's ground state (2 spins and 10 couplings per cell, supercells of some thousands of spins): 26 s on 16 vCPUs (Intel Xeon).", "Together these used 2.6 vCPU-hours."]}}